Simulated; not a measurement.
{"step": "RhCp(CO)2* → Rh(cyclo[CCHCHCHCH])(CO)2* + H*", "abbreviations": {"Cp": "cyclopentadienyl, C5H5"}, "face": "RhAl(110)", "about": "Part of a network of reactions for the thermal atomic layer deposition of RhAl on itself. The slab was cut from the crystal at rev-vdW-DF2's lattice (a = 2.990 Å), and is 6.4 Å thick, with its lowest 50% of atoms held and Al and Rh outermost. In rev-vdW-DF2 it had the lowest surface energy of 8 endings of 5 low-index faces that aren't polar, each in its smallest cell, at chemical potentials midway between those of the film's equilibria with its two neighbouring solids. In rev-vdW-DF2's tests of this slab with Cl, CO and an adatom, a finer k-mesh than the energies' moved an energy of adsorption by up to 0.04 eV (2.3%), a wider cell (where the site was the same) by 0.009 eV (0.5%), and more held layers by 0.06 eV (3.7%), where the percentages are of those energies' mean size.", "method": "Plane-wave PAW DFT in our DFT code. rev-vdW-DF2 made the structures and vibrations, from starts that learned potentials proposed, and r²SCAN+rVV10, optB88-vdW and RPBE are single points on those structures. optB88-vdW is close kin to rev-vdW-DF2, so their agreement shows little, and RPBE has no dispersion, so it binds large fragments too weakly. A star marks what is adsorbed. Each fragment is alone in its cell on a clean face, where a film that grows is crowded and rough. Energies are electronic, with no zero-point energy unless they say so. The slab is Al56Rh56, with its lowest 56 atoms held, in a cell of 1.77 nm² by 25 Å, with a dipole correction. Its k-mesh is 2×2 shifted for structures and 2×2 shifted for energies, which are extrapolated from a Gaussian smearing of 0.2 eV. Each energy had a search for lower electronic states. rev-vdW-DF2's also tested for a magnet, and the other methods have spin only where it found one. Wavenumbers are with the slab held still, so by the reduced mass the stretch of a bond to one of its atoms is too low, by up to about half where that atom is much the lighter. Reactants and products are each at their lowest found, and apart, from runs that aren't among those timed here. For a metal complex that any cycle doses, a whole silane, H2, O2, O3 and N2O, that is only among the forms in which it lands from the gas. Free molecules and solids were relaxed in rev-vdW-DF2 too, in cells and meshes of their own, and each method has one cutoff for them and the slab. Atoms count as bonded within 1.22 times the sum of their covalent radii plus 0.1 Å, and hollows of different stacking aren't told apart.", "search": "The learned potential PET-MAD began 18 scans and 40 guesses with the bonds half made, and refined the lowest, which it also tried at 24 other places. Another learned potential climbed from 32 copies of the lowest tops. DFT tried 2 of the lowest paths, and a lower one may exist. Moves between sites and conformers are taken to be faster than the step. One calculator jumped between all these structures, which is the likely cause of any warning on its trajectory's energy.", "known_errors": ["Against 15 barriers of small molecules on Ru, Rh, Ir and NiAl, derived from measurements (three are those of functionals that match molecular beams, one of them RPBE), the mean absolute error was 0.41 eV (46% of the mean size) in rev-vdW-DF2, 0.50 (55%) in r²SCAN+rVV10, 0.35 (39%) in optB88-vdW and 0.16 (18%) in RPBE. On average rev-vdW-DF2 put the 7 from the gas 0.56 eV (77%) too low, the 5 splittings on the surface 0.29 eV (31%) too low and the 3 recombinations 0.28 eV (22%) too high. In rev-vdW-DF2, 29 differences between them of over 0.2 eV (0.87 on average) were 58% off, and 86% had the right sign. So rev-vdW-DF2 missed our pass mark (0.2 eV and 25%, with differences under 50% off and 85% right in sign). RPBE met it. Trends between faces are barely tested. No measured case had a halogen, a precursor or a large ligand, or was on Mo or a silicide.", "In all 26 whole reactions that were checked against tabulated enthalpies (of metal halides, carbonyls and RuO₄), all four methods put the way from the gaseous precursor to the film too far uphill, by a mean 1.6 to 1.9 eV a molecule (47% to 57% of the mean size). Their spread doesn't show this error, and how it's shared among the steps is unknown.", "A random 162 steps were searched again on PET-MAD alone, about three times as hard and from another seed. In rev-vdW-DF2 its top was over 0.1 eV lower (about 14% of a typical barrier) in 24, and that much higher in 11. Only 10 of the lower ones were converged saddles that lead to the products, and those were at most 0.5 eV lower.", "As a test of the program alone, VASP made r²SCAN+rVV10 single points on the same structures for 1099 steps of smaller fragments without spin. Its barriers differed from our DFT code's by a mean 0.004 eV (0.6% of their mean size), and by at most 0.03."], "outcome": "The top is a saddle that was converged on DFT's forces, with a negative curvature along its mode. DFT relaxations from its two sides gave the structures before and after it. Those could stop at 0.05 eV/Å, so either may be a shelf and no true minimum.", "top_above_the_reactants_eV": {"rev-vdW-DF2": 0.75, "r²SCAN+rVV10": 0.72, "optB88-vdW": 0.88, "RPBE": 1.03, "range": "0.31 eV, 37% of their mean size (0.16 eV without RPBE)"}, "top_above_the_free_molecule_eV": {"rev-vdW-DF2": -1.89, "r²SCAN+rVV10": -2.26, "optB88-vdW": -1.7, "RPBE": -0.02, "range": "2.24 eV, 153% of their mean size (0.56 eV without RPBE)", "signs": "too near zero to tell"}, "reaction_energy_eV": {"rev-vdW-DF2": -0.09, "r²SCAN+rVV10": -0.18, "optB88-vdW": 0.01, "RPBE": 0.45, "range": "0.63 eV, 345% of their mean size (0.19 eV without RPBE)", "signs": "differ, but only by RPBE's"}, "rates": {"about": "By transition-state theory, at kT/h over the highest in free energy of the top and the two sides, with no tunnelling, diffusion or count of equivalent paths. Where two fragments meet, a constant is per site, and is to be multiplied by both coverages. The adsorbate's atoms vibrate harmonically on a rigid slab, with imaginary modes and those under 50 cm⁻¹ raised to that, which understates the entropy of what is loosely bound.", "°C": [200, 300, 400], "forward": {"rev-vdW-DF2_zero_point_change_to_the_top_eV": -0.18, "rev-vdW-DF2_prefactor_over_the_top_at_300_°C_per_s": "2.2e+12", "log10_rate_constant_per_s": {"rev-vdW-DF2": [6.2, 7.3, 8.2], "r²SCAN+rVV10": [6.5, 7.6, 8.4], "optB88-vdW": [4.8, 6.2, 7.2], "RPBE": [3.3, 4.9, 6.1], "range": [3.2, 2.7, 2.3], "range_without_RPBE": [1.7, 1.4, 1.2]}}, "backward": {"rev-vdW-DF2_zero_point_change_to_the_top_eV": 0.04, "rev-vdW-DF2_prefactor_over_the_top_at_300_°C_per_s": "4.4e+12", "log10_rate_constant_per_s": {"rev-vdW-DF2": [3.2, 4.9, 6.0], "r²SCAN+rVV10": [2.6, 4.3, 5.6], "optB88-vdW": [2.9, 4.6, 5.8], "RPBE": [6.0, 7.2, 8.0], "range": [3.4, 2.9, 2.4], "range_without_RPBE": [0.6, 0.6, 0.4]}}, "from_the_gas": {"about": "Of an ideal gas that is trapped at every collision, and then either leaves or takes this step, on 15 sites a nm².", "collisions_per_site_and_s_at_10_Pa": [5400.0, 4900.0, 4500.0], "log10_chance_per_collision": {"rev-vdW-DF2": [0.0, 0.0, 0.0], "r²SCAN+rVV10": [0.0, 0.0, 0.0], "optB88-vdW": [0.0, 0.0, 0.0], "RPBE": [-4.7, -4.8, -4.9], "range": [4.7, 4.8, 4.9], "range_without_RPBE": [0.0, 0.0, 0.0]}}}, "in_rev-vdW-DF2": {"apart": {"RhCp(CO)2*": "Rh to 1 Al and 2 Rh; C to 1 Rh (×2)", "Rh(cyclo[CCHCHCHCH])(CO)2*": "Rh to 2 Al and 2 Rh; C to 1 Al (×3); C to 1 Rh (×4)", "H*": "H to 1 Al and 2 Rh"}, "along_the_path": {"before": {"eV_against_the_top_on_the_structures_mesh": -0.74, "parting_C8–H9_Å": 1.09, "bonded": "Rh to 1 Al and 2 Rh; C to 1 Rh (×2)"}, "top": {"eV_against_the_top_on_the_structures_mesh": 0.0, "parting_C8–H9_Å": 1.57, "bonded": "Rh to 1 Al and 2 Rh; C to 1 Rh (×3); H to 1 Rh"}, "after": {"eV_against_the_top_on_the_structures_mesh": -0.49, "parting_C8–H9_Å": 2.73, "bonded": "Rh to 1 Al and 2 Rh; C to 1 Al and 1 Rh; H to 1 Al and 2 Rh; C to 1 Rh (×2)"}}, "at_the_top": {"bonds_to_the_slab_Å": {"Rh1–Al(s)": [2.46], "Rh1–Rh(s)": [2.73, 2.85], "C8–Rh(s)": [2.16], "H9–Rh(s)": [1.63], "C12–Rh(s)": [2.04], "C14–Rh(s)": [2.01]}, "own_bonds_Å": {"Rh1–C2": 2.27, "Rh1–C4": 2.26, "C2–C4": 1.42, "Rh1–C6": 2.25, "C4–C6": 1.44, "Rh1–C8": 2.38, "C6–C8": 1.45, "Rh1–C10": 2.34, "C2–C10": 1.44, "C8–C10": 1.44, "Rh1–C12": 2.06, "C12–O13": 1.18, "Rh1–C14": 2.02, "C14–O15": 1.18}, "bader_charge_e": -0.86, "bader_charges_e": {"Rh1": 0.08, "C2": -0.08, "C4": -0.07, "C6": -0.11, "C8": -0.23, "C10": -0.1, "C12": 0.81, "O13": -1.1, "C14": 0.79, "O15": -1.11}, "work_function_eV": {"clean": 5.02, "with_it": 4.69}, "d_band_centre_of_the_bonded_atoms_when_clean_eV": -1.62, "largest_move_of_a_slab_atom_Å": 0.23, "wavenumbers_cm-1": "795i 53 70 73 94 120 160 193 205 212 218 281 296 316 354 375 391 434 447 466 513 555 579 770 798 801 809 850 879 998 1005 1039 1090 1159 1257 1301 1346 1403 1778 1810 1829 3026 3096 3138 3155", "structure_Å": "Rh1 0.00 0.00 2.05; C2 1.22 -0.86 3.76; H3 1.80 -0.23 4.44; C4 -0.13 -1.25 3.93; H5 -0.79 -0.98 4.74; C6 -0.47 -2.06 2.80; H7 -1.45 -2.53 2.65; C8 0.69 -2.27 1.95; H9 1.10 -3.74 1.55; C10 1.73 -1.49 2.57; H11 2.76 -1.43 2.22; C12 0.57 1.97 2.09; O13 0.77 2.73 2.98; C14 -1.93 0.61 1.94; O15 -2.73 0.88 2.77; Al(s) 0.79 -0.70 -0.17; Rh(s) 0.71 1.91 0.06; Rh(s) -1.75 0.25 -0.03; Rh(s) 0.79 -3.26 0.03"}}, "notes": ["Whatever has over nine atoms other than H is in a wider cell than the rest. Each energy is taken against its own cell's clean slab."], "doubts": ["Some of these results are doubtful; see the notes after them."], "notes_on_the_results": {"doubts": ["Rh(cyclo[CCHCHCHCH])(CO)2* has a ring that lies on the slab, and holds its Rh by only one carbon, so it's well on the way to splitting."]}, "run_times": ["a search for a fragment's poses with the learned potential PET-MAD (127 atoms): 1,588 s on 16 vCPUs (Intel Xeon).", "a search for a step's saddles with the learned potential PET-MAD (127 atoms): 1,354 s on 16 vCPUs (AMD EPYC).", "rev-vdW-DF2 search for a saddle and its ends in our DFT code, with the learned potential PET-MAD choosing the steps (127 atoms): 4,190 s on 16 vCPUs (Intel Xeon).", "rev-vdW-DF2 relaxation of a slab in our DFT code (112 atoms): 67 s on 16 vCPUs (AMD EPYC).", "rev-vdW-DF2 single point on a slab in our DFT code, with a search for lower electronic states, 3 runs (112 to 127 atoms): 44 to 925 s each on 16 vCPUs (AMD EPYC, Intel Xeon).", "r²SCAN+rVV10 single point on a slab in our DFT code, with a search for lower electronic states, 2 runs (112 to 127 atoms): 207 to 595 s each on 16 vCPUs (AMD EPYC, Intel Xeon).", "optB88-vdW single point on a slab in our DFT code, with a search for lower electronic states, 2 runs (112 to 127 atoms): 58 to 175 s each on 16 vCPUs (AMD EPYC, Intel Xeon).", "RPBE single point on a slab in our DFT code, with a search for lower electronic states, 2 runs (112 to 127 atoms): 40 to 45 s each on 16 vCPUs (AMD EPYC).", "searches for saddles and their ends with a learned potential, and not DFT (127 atoms): 17 s on one shared H100.", "rev-vdW-DF2 force constants of an adsorbate by finite differences in our DFT code, 3 runs (127 atoms): 935 to 2,356 s each on 16 vCPUs (AMD EPYC, Intel Xeon)."]}